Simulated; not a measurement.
{"film": "amorphous In–Ga–Zn oxide (In:Ga:Zn = 3:1:1)", "defect": "one added H", "method": "Plane-wave PAW DFT in VASP 6.6.1, with the potentials In_d, Ga_d_GW, Zn, O and H, at 450 eV, in a periodic amorphous cell of about 72 metal atoms, made self-consistent at the one k-point (¼, ¼, ¼). Each run begins with a rough one in PBEsol, which in a charged cell gives a BRMIX warning, as it starts from neutral atoms. Every run is a single point at a structure that r²SCAN relaxed in our DFT code, in a cell that a learned potential had quenched. A defect's structure is a minimum from a search about one site. It needn't be the lowest there, nor its charge the stable one. The cell has one defect for about 100 O, and a uniform background cancels any charge. Its O are matched to the perfect film's by the least movement, which also names any vacant site, and a distance from the defect is from the nearest of that site and its H. r²SCAN and LAK are meta-GGAs, and HSE06 is a screened hybrid. A quadrupole coupling, as NMR sees it, is C_Q = eQV_zz/h, where V_zz is the largest principal value in size of the electric field gradient at the nucleus, with the atoms at rest and no spin. η is that tensor's asymmetry, from 0 to 1, and near 1 the sign of C_Q means little. Q is 2.85783 for ²H, −25.58 for ¹⁷O, 772 for ¹¹⁵In, 107 for ⁷¹Ga and 122 for ⁶⁷Zn, in mb (Pyykkö, Mol. Phys. 116, 1328, 2018), the last good to 8%. The cores are frozen, so their polarisation is left out. The atoms described are any H, any hydroxyl's O, the nearest metal to any H on metal and, where electrons are trapped, the nearby metal or pair of metals whose spheres gain most s electrons in r²SCAN. Beside an H, those must also match the metals that hold the electrons in our DFT code. If that leaves no O or no metal, the most changed one is added, which is that within 4 Å whose 1s level the defect moves most, up or down. In, Ga and Zn count as bonded to O within 2.65, 2.35 and 2.5 Å, and to H within 2.45, 2.2 and 2.25, and H to O within 1.3.", "film's_making": "The film is modelled by 8 cubic, periodic and stoichiometric cells of 168 atoms, with no surface and no hydrogen of their own. A learned potential cooled each from a melt, at 10 K/ps from 1,900 to 700 K, at no pressure. r²SCAN relaxed the cells to zero pressure, though a cube keeps a shear stress of about 1 GPa, and aged them: it put a vacancy (neutral, and +2) or a proton at each O, or a hydride beside each metal atom, relaxed, undid that and relaxed again, and kept any form that was over 0.04 eV lower with no O–O or metal–metal bond. A wider search can still find lower ones. A sputtered or ALD film isn't made so, and its structure may differ.", "known_errors": "Against PySCF's r²SCAN with all electrons in 11 small molecules, the gradients at In, Ga and Zn were on average 10 to 12% too small with the usual potentials, and 2 to 4% with semicore ones, which free the next s and p shells. With either they were about 4% too small at O, and 3% too large at H. In four cells of amorphous InGaZnO₄, semicore potentials raised In's by 10%, Ga's by 9% and Zn's by 4%. No value here is corrected for that. In five defects' cells with the usual potentials, a cutoff of 600 eV or four k-points moved an element's in r²SCAN by under 1% on average. No larger cell was tried, and no second code has repeated a film.", "lab_check": "Against seven measured couplings of Zn, Ga and O in crystalline oxides and hydroxides, r²SCAN's median miss was 20%, which misses our bar of 15%, LAK's 20% and HSE06's 18%. r²SCAN's were 20 to 26% too small at three Ga, 43% at the one Zn, and up to 17% too large at three O. With semicore potentials, which we tried afterwards, its median miss was 18%. We found none at In or H, or in a film.", "series": "Quadrupole couplings: added H atoms in amorphous In–Ga–Zn oxide (In:Ga:Zn = 3:1:1)", "cell": {"name": "cell 4, site 93", "atoms_with_no_defect": "In42 Ga14 Zn14 O98", "side_Å": 13.01, "film's_density_g/cm³": 6.27}, "charge": "+1", "hydrogen_is": "a hydroxyl", "atoms_within_4_Å_of_the_defect_or_described_below,_by_their_numbers_in_this_cell,_xyz_in_Å": "H 168: 0.00 0.00 0.00; O 101: 0.44 -0.85 -0.31; O 141: -0.85 1.43 0.33; In 22: -1.30 -2.19 -0.50; In 17: 0.58 -0.47 -2.49; O 107: 1.20 0.06 2.39; In 41: 2.38 -0.94 1.07; O 145: -1.47 0.33 -2.41; In 16: 0.52 2.00 1.98; O 152: -2.43 -1.24 1.04; O 93: 2.48 1.59 0.73; O 129: 1.92 1.21 -2.15; In 30: -1.65 2.34 -1.31; In 19: -2.56 1.10 1.61; O 133: -1.11 1.20 3.15; O 80: -0.72 -2.40 -2.55; Ga 48: 2.89 2.28 -0.95; O 165: -0.95 -3.80 0.78", "nuclei": [{"nucleus": "²H of atom 168", "is": "a hydroxyl's H", "neighbours_(and_how_many_O_each_metal_has)": "nearest O at 1.009 and 1.69 Å; its O has In at 2.20 Å (5 O), In at 2.21 Å (6 O), In at 2.38 Å (6 O)", "C_Q_MHz": {"r²SCAN": 0.178, "LAK": 0.176, "HSE06": 0.178}, "η": {"r²SCAN": 0.03, "LAK": 0.04, "HSE06": 0.03}}, {"nucleus": "¹⁷O of atom 101", "is": "a hydroxyl's O", "neighbours_(and_how_many_O_each_metal_has)": "In at 2.20 Å (5 O), In at 2.21 Å (6 O), In at 2.38 Å (6 O); H at 1.009 Å", "from_the_defect_Å": 1.01, "in_the_perfect_film": "In at 2.09 Å (5 O), In at 2.11 Å (6 O), In at 2.14 Å (6 O)", "moved_from_there_Å": 0.38, "in_the_perfect_film_in_r²SCAN": {"C_Q_MHz": 5.66, "η": 0.49}, "C_Q_MHz": {"r²SCAN": -3.62, "LAK": -3.93, "HSE06": -3.58}, "η": {"r²SCAN": 0.5, "LAK": 0.42, "HSE06": 0.53}}, {"nucleus": "¹¹⁵In of atom 41", "is": "the most changed metal within 4 Å", "neighbours": "O at 2.03, 2.15, 2.16, 2.16, 2.38 and 2.55 Å; nearest metal Zn at 3.00 Å", "from_the_defect_Å": 2.77, "in_the_perfect_film": "O at 2.06, 2.14, 2.18, 2.19, 2.21 and 2.57 Å; nearest metal Zn at 2.94 Å", "moved_from_there_Å": 0.1, "in_the_perfect_film_in_r²SCAN": {"C_Q_MHz": 283, "η": 0.6}, "C_Q_MHz": {"r²SCAN": -305, "LAK": -302, "HSE06": -321}, "η": {"r²SCAN": 0.68, "LAK": 0.67, "HSE06": 0.68}}], "other_atoms_within_4_Å": {"columns": "the atom (and its neighbours), its distance from the defect in Å, C_Q in MHz in the perfect film in r²SCAN, the same here in r²SCAN, LAK and HSE06, and η here in r²SCAN", "rows": ["O 141 (In3) 1.69 5.70 4.05 3.83 4.23 0.83", "In 22 (5 O) 2.59 -163 -181 -178 -192 0.54", "In 17 (6 O) 2.60 165 142 140 150 0.71", "O 107 (In3) 2.67 4.08 4.84 4.41 5.18 0.21", "O 145 (In4) 2.84 1.91 1.83 1.70 1.90 0.40", "In 16 (6 O) 2.87 -270 -286 -284 -300 0.47", "O 152 (In4) 2.92 1.17 0.99 0.90 1.04 0.40", "O 93 (In3Ga) 3.04 2.94 2.75 2.58 2.90 0.50", "O 129 (In3Ga) 3.12 -2.99 -3.11 -2.90 -3.23 0.56", "In 30 (5 O) 3.15 -351 -312 -310 -334 0.46", "In 19 (6 O) 3.22 251 252 250 263 0.65", "O 133 (In4) 3.55 -2.79 -3.00 -2.79 -3.16 0.62", "O 80 (In4) 3.57 2.52 2.52 2.48 2.57 0.39", "Ga 48 (4 O) 3.80 -13.0 -13.2 -13.1 -13.7 0.92", "O 165 (In3Zn) 3.99 2.69 3.01 2.74 3.25 0.19"]}, "run_times": ["r²SCAN ground state, with core levels and field gradients, in VASP, 2 runs (168 to 169 atoms): 828 to 842 s each on 16 vCPUs (AMD EPYC).", "LAK ground state, with core levels and field gradients, in VASP (169 atoms): 605 s on 16 vCPUs (AMD EPYC).", "HSE06 ground state, with core levels and field gradients, in VASP (169 atoms): 3,170 s on 16 vCPUs (Intel Xeon)."]}